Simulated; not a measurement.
{"formula": "SrBi2O6", "space_group": "P-31m", "property": "an insulator's gap by self-consistent GW, with excitons in the screening", "method": {"name": "QSGW with the vertex, starting from the crystal as relaxed in r²SCAN", "program": "VASP 6.6.1; our DFT code", "as_run": ["QSGW with the vertex, by VASP on top of our DFT code's G₀W₀, on the structure that r²SCAN relaxed in our DFT code, without spin–orbit coupling or phonons. Starting from HSE06, the levels and orbitals are iterated in both G and the screening, first plainly and then with the attraction between electrons and holes in the screening."], "by_quantity": ["band gap, least direct gap: QSGW with the vertex"], "in_general": "Quasiparticle self-consistent GW, with a vertex that adds the attraction between electrons and holes to its screening, and so removes most of plain QSGW's excess. A like method missed measured gaps by 0.3 eV on average over 101 crystals (Großmann and colleagues, 2025). Spin–orbit coupling and phonons, which both narrow gaps, are left out. Our DFT code calculates the first step and VASP the further cycles. Our own scripts extrapolate the first step in plane waves and k-points, add the cycles' change, corrected for their coarse mesh, and interpolate onto denser bands.", "caveats": ["The vertex's step is from 8 k-points, with 27 filled bands and 46 empty ones. The numerical error is about ±0.24 eV, its largest part from the vertex's bands and cycles."]}, "notes": ["QSGW with the vertex, by VASP on top of our DFT code's G₀W₀, on the structure that r²SCAN relaxed in our DFT code, without spin–orbit coupling or phonons. Starting from HSE06, the levels and orbitals are iterated in both G and the screening, first plainly and then with the attraction between electrons and holes in the screening.", "The attraction between electrons and holes makes the electrons screen more strongly, and that is what narrows the gap."], "structure": {"cell": {"a": 5.571, "c": 5.369}, "sites": [["Sr", "1a", 0, 0, 0], ["Bi", "2d", "1/3", "2/3", 0.5], ["O", "6k", 0.3706, 0, 0.2831]], "relaxed_in": "r²SCAN", "starting_structure": "a measured one from the Crystallography Open Database"}, "values": {"band_gap_by_QSGW_with_the_vertex_in_eV": 3.7, "least_direct_gap_by_QSGW_with_the_vertex_in_eV": 3.86}, "notes_on_the_results": {"notes": ["Band gap by QSGW with the vertex: 3.70 eV, indirect, from a point near k = (0.33, 0.33, 0.2) to Γ. The least direct gap is 3.86 eV, at Γ. Here k is in the reciprocal axes of the conventional cell.", "Between the two edge states HSE06 gives a gap of 2.77 eV, one step of GW from it gives 3.60, QSGW gives 4.31 and QSGW with the vertex gives 3.70.", "Spin–orbit coupling widens r²SCAN's gap by 0.03 eV, which isn't included."], "on_the_method": {"uncertainty_of_the_calculation": {"band gap": "0.24 eV"}}}, "run_times": {"this_calculation": ["Our DFT code, G₀W₀@HSE06 quasiparticle energies with their ground state, 2 runs (9 atoms, 366 bands, 100 eV screening cutoff): 32 s (24 k-points) and 40 s (36 k-points) on 4 vCPUs (AMD EPYC).", "Our DFT code, G₀W₀@r²SCAN quasiparticle energies with their ground state, 4 runs (9 atoms, 3 k-points): from 7 s (366 bands, 100 eV screening cutoff) to 24 s (1,420 bands, 260 eV screening cutoff) on 4 vCPUs, summing to 55 s.", "Our DFT code, r²SCAN single point with band energies, 2 runs (9 atoms, 80 k-points): 4 s (bands at 2 k-points) and 6 s (bands at 11 k-points) on 4 vCPUs.", "Our DFT code, r²SCAN+SOC single point with band energies (9 atoms, 80 k-points, with a search for the band edges over many further k-points): 10 s on 16 vCPUs (AMD EPYC)."]}}